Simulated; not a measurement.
{"formula": "RbHgPuS3", "space_group": "Cmcm", "property": "effective masses", "method": {"name": "r²SCAN+rVV10 without spin–orbit coupling or phonons, as the bare bands' conductivity masses, averaged over each edge's carriers at 300 K", "program": "The DFT code and BoltzTraP2 26.3.1"}, "notes": ["A carrier's mass is the harmonic mean over directions.", "The distance to the next band is the least at one k-point, among the states within 0.1 eV of the edge.", "A density-of-states mass is that of one band with both spins which would hold as many carriers.", "The moments are held in their order, which a real crystal may have lost at 300 K. Another order, even of nearly the same energy, can halve or double a heavy mass.", "Values are capped at 50 mₑ. A heavier mass is only rough, and the interpolation's noise can make it far too light.", "In reality an actinide's 5f bands are much changed by spin–orbit coupling and by correlation, which are left out, so the figures for any edge that is made of them are only a rough guide.", "Coordinates of k are in the reciprocal axes of the conventional cell.", "The remaining notes are on the crystal's structure and ground state.", "A partly filled 5f shell has several states in r²SCAN, and a calculation can end in one that is up to 0.1 eV per atom above the lowest, with another gap and another ranking of the magnetic orders.", "r²SCAN puts the filled 5f levels of plutonium too high and the empty ones too low, so the real gap may be much wider than r²SCAN's.", "r²SCAN+rVV10 can choose the wrong magnetic order, or give one to a crystal that really has none."], "caution": "Some of these results are doubtful; see the notes after them.", "values": {"electron_mass_mₑ": 4.9, "electron_masses_by_direction_mₑ": {"along c": 2.1, "along a": 6.8, "along b": "over 50"}, "electron_density_of_states_mass_mₑ": 5.3, "effective_density_of_conduction_states_at_300_K_per_cm3": 3e+20, "conduction_bottom_at": "zone-boundary point k = (0.5, 0.5, 0)", "distance_to_the_next_conduction_band_of_its_spin_eV": 0.08, "distance_to_the_conduction_bottom_of_the_other_spin_eV": 0.19, "hole_mass_mₑ": 3.4, "hole_masses_by_direction_mₑ": {"along c": 1.5, "along a": 5.3, "along b": "over 50"}, "hole_density_of_states_mass_mₑ": 2.4, "effective_density_of_valence_states_at_300_K_per_cm3": 9.2e+19, "valence_top_at": "Γ", "distance_to_the_next_valence_band_of_its_spin_eV": 0.0, "distance_to_the_valence_top_of_the_other_spin_eV": 1.59}, "structure": {"cell": {"a": 4.182, "b": 14.535, "c": 10.798}, "sites": [["Rb", "4c", 0, 0.2619, 0.25], ["Hg", "4c", 0, 0.5522, 0.25], ["Pu", "4a", 0, 0, 0], ["S", "4c", 0, 0.9383, 0.25], ["S", "8f", 0, 0.3734, 0.545]], "relaxed_in": "r²SCAN+rVV10", "starting_structure": "a calculated one from the Alexandria database"}, "ground_state": {"method": "r²SCAN+rVV10", "program": "dft", "energy_above_hull_meV_per_atom": 14, "magnetic_order": "ferromagnetic", "kind_of_order_is_decided_in_this_method": false}, "notes_on_the_results": {"notes": ["Electrons, whose edge lies at the zone-boundary point k = (0.5, 0.5, 0): 2.15 mₑ along c, 6.78 along a and over 530 along b, with a harmonic mean of 4.89. Their density-of-states mass, that of one band with both spins which would hold as many carriers as all their valleys do, is 5.27 mₑ. At the edge's own wavevector, the next band of its spin lies 0.22 eV higher. Among the states within 0.1 eV of the edge, that vertical distance falls to about 0.08 eV. The other spin's edge lies about 0.19 eV higher.", "Holes, whose edge lies at Γ: 1.49 mₑ along c, 5.35 along a and 56 along b, with a harmonic mean of 3.42. Their density-of-states mass, that of one band with both spins which would hold as many carriers as all their valleys do, is 2.37 mₑ. At the edge's own wavevector, the next band of its spin lies 0.09 eV lower. Among the states within 0.1 eV of the edge, that vertical distance falls to zero. The other spin's edge lies about 1.59 eV lower.", "HSE06 puts the conduction bottom at Γ, so the electrons' masses may differ from these.", "The gap of these bands, 0.63 eV, is well under HSE06's, 1.95, so their edges may be other states than the real ones, or have other shapes.", "The remaining notes are on the crystal's structure and ground state.", "The ground state's moments on plutonium are the spins alone, without the orbital moments that spin–orbit coupling brings. The real moments on plutonium, and their order, may be quite different, or they may vanish.", "The magnetic order is undecided, since the lowest states are too close to rank with confidence."], "on_the_method": {"known_error": "We have no test on magnets or on bands as narrow as its electrons' and holes', whose masses depend strongly on the functional, and whose real carriers often hop as small polarons."}}, "run_times": {"this_property": ["r²SCAN+rVV10 single point with band energies, 7 runs (12 atoms, 144 k-points, spin-polarised): from 52 s (bands at 1 k-point) to 3.0 min (bands at 236 k-points) on 16 vCPUs (Intel Xeon), summing to 12 min.", "BoltzTraP2, band interpolation and Boltzmann transport (12 atoms, 11 bands, 681 irreducible k-points): 17 s on 4 vCPUs (Intel Xeon).", "Together these used 3.2 vCPU-hours."]}}